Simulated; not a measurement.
{"conductor": "CuAl2 (θ phase)", "boundary": "(211) twin boundary", "disorientation_deg": 68, "guest": "Ru in place of Cu", "series": ["The resistance that guests add to the (211) twin boundary of CuAl2 (θ phase)", "The resistance that Ru adds to conductors' grain boundaries"], "method": "Landauer transmission at zero bias between two semi-infinite perfect crystals, from plane-wave PAW DFT in our DFT code, in r²SCAN, PBEsol and LAK (the meta-GGA of Lebeda, Aschebrock and Kümmel), all on one structure. The junction's potential comes from a slab of 120 atoms, with about 15 Å or more of each crystal, k-points that span 38 Å or more, a Gaussian smearing of 0.1 eV and no search for lower electronic states. Each crystal's potential comes from a bulk run of its own. The plane waves fade out smoothly around 450 eV in r²SCAN, 360 eV in PBEsol and 570 eV in LAK. The conductance per area, G, is averaged over the electrons' energies at 300 K, with the atoms at rest, and is summed over 945 inequivalent k-points in r²SCAN, which the program refined. With G₁ and G₂ the perfect crystals' ballistic conductances, the specific resistance is 1/G − (1/G₁ + 1/G₂)/2, a formula that takes the arriving electrons' directions to be randomised. 1 fΩ m² is 10⁻¹⁵ Ω m². Those sizes and methods are of the cell with 2.71 guests per nm². The clean boundary has the same cutoffs, in its own repeat.", "structure_found_by": "The clean boundary is flat, ordered and at 0 K. 873 trials on interatomic potentials, ranked by the learned potential PET-MAD, proposed its forms, at the crystal's own composition. r²SCAN relaxed the best in a periodic bicrystal, whose boundaries are about 14 Å apart, and this is the lowest that ended soundly, or the simplest that ties with it. It was then set between two perfect crystals at r²SCAN's lattice, which were held at the offset of that bicrystal's grains, and r²SCAN relaxed the 19 Å between them again, in a slab with about 7 Å or more of each. At 1.36 guests per nm², a learned potential proposed the guest's sites, r²SCAN relaxed 6 of them, and the lowest sound one was taken. Each denser cell starts from that site in a smaller repeat, with no new search, so it needn't be the lowest form at its coverage, and whether it would form wasn't calculated. Every cell was relaxed as a bicrystal with guests at one of its two boundaries, whose grains could part and slide, and then between perfect crystals as the clean one was. The guests are an ordered array, and not a random one. The dilute guest had no moment over 0.1 μB, so no cell has spin.", "tests": "On 15 ordered grain boundaries in 11 conductors, 25 Å of each crystal in the slab changed the resistance by at most 0.5%. Relaxing a region about 10 Å thicker around each of those boundaries changed its resistance by at most 2%. As a second code, SIESTA with TBtrans repeated 200 of our smaller ordered boundaries in PBEsol, on the same structures and by the same formula. Of those, 95 had a guest, and 183 were drawn at random. It gave no result on 2 more. Our DFT code's whole resistance differed from SIESTA's by a median 1.3%, and by at most 20%. In seven null tests, in which the guest was the host's own atom in a shaken supercell, the resistance came within 1.5% of the clean boundary's, and our margin for a real change is twice that. Without the refined run, what the guests add in the main method moved by a median 0.2% of the clean boundary's resistance, and by at most 3%, in 51 cells of 19 cases. A null test at copper's coherent twin was then 3.6% off, so without that run the margin is 7% at a boundary that reflects under a tenth.", "lab_check": "We found no usable measurement of what a known amount of an impurity adds to a boundary's resistance. On elemental metals' clean boundaries this method missed its lab check, as in earlier studies, since real polycrystals resisted up to several times as much.", "doubts": ["Some of these results are doubtful; see the notes after them."], "the_dilute_site": {"about": "In r²SCAN, PBEsol and RPBE, on r²SCAN's structures, scaled to each method's lattice, at a fixed length and at 0 K. A negative energy favours the boundary over the guest's lowest such site in the bulk. In 20 tests, twice the area moved such an energy by about 0.04 eV on average (3 to 6% of the mean size), and by 0.2 eV at most. The lab check above isn't of these energies.", "sort": "in place of Cu", "distance_from_the_boundary's_plane_A": 3.05, "segregation_energy_eV": {"r²SCAN": -0.36, "PBEsol": -0.33, "RPBE": -0.33}}, "by_coverage": [{"guests_per_nm2": 1.36, "guests'_spacing_along_their_rows_and_between_those_A": [8.4, 8.8], "doubts": ["Some of these results are doubtful; see the notes after them."], "results": {"r²SCAN": {"specific_resistance_fOhm_m2": 1.01, "conductance_per_fOhm_m2": 0.4858, "perfect_crystal's_ballistic_conductance_per_fOhm_m2": 0.953, "percent_of_channels_reflected": 49.0, "program's_estimate_of_the_k_sum's_error_in_the_conductance_percent": 0.8}, "PBEsol": {"specific_resistance_fOhm_m2": 0.963, "conductance_per_fOhm_m2": 0.5061, "perfect_crystal's_ballistic_conductance_per_fOhm_m2": 0.987, "percent_of_channels_reflected": 48.7, "program's_estimate_of_the_k_sum's_error_in_the_conductance_percent": 0.8}, "LAK": {"specific_resistance_fOhm_m2": 1.04, "conductance_per_fOhm_m2": 0.4739, "perfect_crystal's_ballistic_conductance_per_fOhm_m2": 0.933, "percent_of_channels_reflected": 49.2, "program's_estimate_of_the_k_sum's_error_in_the_conductance_percent": 0.8}}, "clean_boundary's_specific_resistance_fOhm_m2": {"r²SCAN": 0.914, "PBEsol": 0.867, "LAK": 0.948}, "added_resistance_fOhm_m2": {"r²SCAN": 0.095, "PBEsol": 0.096, "LAK": 0.091}, "added_as_percent_of_the_clean": {"r²SCAN": 10, "PBEsol": 11, "LAK": 10}, "agreement": "All 3 methods with a value have it raise the resistance, by 10% to 11%.", "in_r²SCAN": {"guest's_neighbours_within_1.25_times_its_shortest_bonds_A": {"Al": [2.45, 2.46, 2.51, 2.52, 2.53, 2.54, 2.54, 2.56], "Cu": [2.52, 2.58]}, "widening_over_the_clean_boundary_A": 0.03, "grains'_slide_from_the_start_A": 0.02, "largest_change_in_a_distance_under_3.5_A_from_the_start_A": 0.03, "guest's_Bader_charge_e": -4.39}, "notes_on_the_results": {"doubts": ["In r²SCAN and PBEsol and LAK this cell or the clean one lacks the second, refined self-consistent run, so their difference is less sure."]}}, {"guests_per_nm2": 2.71, "guests'_spacing_along_their_rows_and_between_those_A": [4.9, 7.6], "doubts": ["Some of these results are doubtful; see the notes after them."], "results": {"r²SCAN": {"specific_resistance_fOhm_m2": 1.11, "conductance_per_fOhm_m2": 0.4622, "perfect_crystal's_ballistic_conductance_per_fOhm_m2": 0.952, "percent_of_channels_reflected": 51.4, "program's_estimate_of_the_k_sum's_error_in_the_conductance_percent": 0.7}, "PBEsol": {"specific_resistance_fOhm_m2": 1.06, "conductance_per_fOhm_m2": 0.4825, "perfect_crystal's_ballistic_conductance_per_fOhm_m2": 0.987, "percent_of_channels_reflected": 51.1, "program's_estimate_of_the_k_sum's_error_in_the_conductance_percent": 0.7}, "LAK": {"specific_resistance_fOhm_m2": 1.14, "conductance_per_fOhm_m2": 0.4521, "perfect_crystal's_ballistic_conductance_per_fOhm_m2": 0.932, "percent_of_channels_reflected": 51.5, "program's_estimate_of_the_k_sum's_error_in_the_conductance_percent": 0.7}}, "clean_boundary's_specific_resistance_fOhm_m2": {"r²SCAN": 0.914, "PBEsol": 0.867, "LAK": 0.948}, "added_resistance_fOhm_m2": {"r²SCAN": 0.199, "PBEsol": 0.193, "LAK": 0.192}, "added_as_percent_of_the_clean": {"r²SCAN": 22, "PBEsol": 22, "LAK": 20}, "agreement": "All 3 methods with a value have it raise the resistance, by 20% to 22%.", "in_r²SCAN": {"guest's_neighbours_within_1.25_times_its_shortest_bonds_A": {"Al": [2.46, 2.47, 2.5, 2.52, 2.56, 2.56, 2.56, 2.57], "Cu": [2.53, 2.59]}, "widening_over_the_clean_boundary_A": 0.05, "grains'_slide_from_the_start_A": 0.1, "largest_change_in_a_distance_under_3.5_A_from_the_start_A": 0.12, "guest's_Bader_charge_e": "left out, as the program doubted its basins"}, "notes_on_the_results": {"doubts": ["In r²SCAN and PBEsol and LAK this cell or the clean one lacks the second, refined self-consistent run, so their difference is less sure."]}}], "the_boundary": {"about": "In r²SCAN, for the clean boundary in the periodic bicrystal. A bond joins unlike atoms within 3.2 Å. An atom is disturbed if its neighbours lie, as a root mean square, over a tenth of the shortest bond from their places in either grain.", "lattice_constants_A": [6.001, 6.001, 4.8], "energy_J_m2": 0.283, "excess_volume_A3_per_A2": 0.0, "repeat's_area_A2": 36.9, "the_boundary's_plane_is": "no mirror or glide plane", "disturbed_atoms_per_nm2": 35.2, "net_bonds_missing_per_nm2": 2.7, "shortest_distances_A": {"bicrystal": {"Al–Al": 2.63, "Al–Cu": 2.45, "Cu–Cu": 2.38}, "bulk": {"Al–Al": 2.7, "Al–Cu": 2.56, "Cu–Cu": 2.4}}}, "structure_at_2.71_guests_per_nm2": {"guest's_place_among_the_atoms_between_counted_from_0": 30, "repeat_in_the_plane_A": [[7.6847, 0.0, 0.0], [0.8445, 4.8015, 0.0]], "lower_crystal": {"fills_the_heights_below_A": 4.835, "vectors_A": [[0.8445, 4.8015, 0.0], [-7.6847, 0.0, 0.0], [-3.8423, -1.8753, 2.3425]], "atoms_A": [["Cu", 8.475, 4.71, 6.592], ["Cu", 6.976, 6.173, 7.763], ["Al", 12.314, 5.31, 8.296], ["Al", 6.979, 3.697, 8.401], ["Al", 9.97, 3.166, 7.976], ["Al", 9.322, 5.841, 8.722]]}, "atoms_between_A": [["Cu", 2.295, 3.247, 5.42], ["Al", 5.294, 0.249, 5.628], ["Al", 7.638, 2.377, 5.944], ["Al", 2.301, 0.771, 6.065], ["Al", 4.644, 2.92, 6.377], ["Cu", 8.486, 4.704, 6.598], ["Cu", 6.14, 1.377, 7.753], ["Al", 2.293, 3.155, 7.984], ["Al", 3.796, 0.509, 8.314], ["Al", 6.972, 3.702, 8.382], ["Al", 0.81, 1.023, 8.72], ["Cu", 4.629, 2.839, 8.923], ["Cu", 3.154, 4.277, 10.144], ["Al", 6.137, 1.32, 10.288], ["Al", 0.813, 3.408, 10.592], ["Al", 3.207, 1.798, 10.819], ["Al", 5.49, 3.999, 11.047], ["Cu", 0.797, 0.928, 11.271], ["Cu", 6.962, 2.474, 12.341], ["Al", 3.137, 4.132, 12.707], ["Al", 7.909, 4.727, 13.083], ["Al", 4.734, 1.715, 13.148], ["Al", 1.545, 1.991, 13.342], ["Cu", 5.478, 4.082, 13.617], ["Cu", 7.038, 2.69, 14.808], ["Al", 3.191, 0.689, 15.136], ["Al", 1.711, 3.552, 15.418], ["Al", 6.084, 0.342, 15.577], ["Al", 4.701, 2.889, 15.825], ["Cu", 0.816, 1.193, 15.853], ["Ru", 3.201, 4.392, 17.183], ["Al", 7.028, 2.619, 17.395], ["Al", 2.359, 2.063, 17.829], ["Al", 4.693, 0.411, 17.844], ["Al", 0.92, 4.764, 18.149], ["Cu", 4.772, 2.884, 18.463], ["Cu", 6.251, 1.442, 19.577], ["Al", 3.235, 4.495, 19.746], ["Al", 0.904, 2.33, 20.135], ["Al", 6.257, 3.915, 20.264], ["Al", 3.894, 1.803, 20.576], ["Cu", 0.043, 0.012, 20.764], ["Cu", 2.39, 3.374, 21.926], ["Al", 6.243, 1.559, 22.145], ["Al", 4.721, 4.245, 22.458], ["Al", 1.538, 1.039, 22.577], ["Al", 7.722, 3.705, 22.892], ["Cu", 3.887, 1.917, 23.11]], "upper_crystal": {"fills_the_heights_above_A": 23.691, "vectors_A": [[-0.8445, -4.8015, 0.0], [7.6847, 0.0, 0.0], [3.8423, 1.8753, 2.3425]], "atoms_A": [["Cu", 0.032, 0.042, 20.762], ["Cu", 1.531, -1.422, 21.934], ["Al", -3.807, -0.559, 22.467], ["Al", 1.528, 1.054, 22.572], ["Al", -1.464, 1.585, 22.146], ["Al", -0.816, -1.09, 22.892]]}}, "notes_on_the_results": {"doubts": ["Its disturbed atoms lie in separate layers, or spread over more than 9 Å, so it may include a fault beside the named boundary, and its values are those of the whole."]}, "run_times": ["r²SCAN relaxation between two leads, in our DFT code (84 atoms): 11 s on one H200.", "r²SCAN relaxation of a bicrystal and its third vector, in our DFT code, 2 runs (144 atoms): 75 to 108 s each on 32 vCPUs (AMD EPYC, AMD EPYC 9755).", "r²SCAN relaxation between two leads, in our DFT code, 2 runs (84 to 168 atoms): 86 to 111 s each on 32 vCPUs (AMD EPYC).", "r²SCAN transmission in our DFT code, 3 runs (120 to 240 atoms): 810 to 3,208 s each on 32 vCPUs (AMD EPYC, Intel Xeon).", "PBEsol transmission in our DFT code, 3 runs (120 to 240 atoms): 894 to 2,450 s each on 32 vCPUs (Intel Xeon).", "LAK transmission in our DFT code, 3 runs (120 to 240 atoms): 1,277 to 5,721 s each on 32 vCPUs (AMD EPYC, Intel Xeon).", "r²SCAN relaxation of a bicrystal and its third vector, in our DFT code, 2 runs (72 atoms): 87 to 98 s each on 16 vCPUs (Intel Xeon)."]}